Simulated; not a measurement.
{"step": "CH3CH(CH3)OH* → CH3CH(CH3)O* + H*", "covered_by": "CH2CHCH2*, 3 in the cell, or 2.9 a nm²", "face": "Ir(111)", "about": "Part of a network of reactions for the thermal atomic layer deposition of Ir on itself. The slab was cut from the crystal at rev-vdW-DF2's lattice (a = 3.859 Å), and is 11.1 Å thick, with its lowest 67% of atoms held. In rev-vdW-DF2's tests of this slab with Cl, CO and an adatom, a finer k-mesh than the energies' moved an energy of adsorption by up to 0.02 eV (1.0%), a wider cell (where the site was the same) by 0.05 eV (2.3%), and more held layers by 0.06 eV (2.9%), where the percentages are of those energies' mean size.", "method": "Plane-wave PAW DFT in our DFT code. rev-vdW-DF2 made the structures and vibrations, from starts that learned potentials proposed, and r²SCAN+rVV10, optB88-vdW and RPBE are single points on those structures. optB88-vdW is close kin to rev-vdW-DF2, so their agreement shows little. RPBE has no dispersion, so it binds large fragments too weakly, to the slab and to each other. A star marks what is adsorbed. Energies are electronic, with no zero-point energy unless they say so. PET-MAD ran with D3 dispersion. The slab is Ir96, with its lowest 64 atoms held, in a cell of 1.03 nm² by 30 Å, with a dipole correction. Its k-mesh is 2×2 shifted for structures and 3×3 shifted for energies, which are extrapolated from a Gaussian smearing of 0.2 eV. Each energy had a search for lower electronic states. rev-vdW-DF2's also tested for a magnet, and the other methods have spin only where it found one. In a bond or a structure the slab's atoms are marked (s) and the layer's (l), and z is from the slab's highest atom under the layer alone. Atoms count as bonded within 1.22 times the sum of their covalent radii plus 0.1 Å, and hollows of different stacking aren't told apart. Wavenumbers are with the slab held still, so by the reduced mass the stretch of a bond to one of its atoms is too low, by up to about half where that atom is much the lighter. The layer is held still too, so the stretch of a heavy atom's bond to one of its light atoms can be several times too low. The layer's copies are spectators, and whatever the equation names is added to them. Every structure has that same count, which stay whole on the slab but are arranged anew, and its energy is taken against the layer alone, as its own search arranged it, which needn't be the lowest way. What is added can squeeze the spectators into the rest of a small cell, which can cost more than on a wide face at this coverage. Only a metal atom that is added, bare or in a complex, may bond to spectators, and not if one of its ligands is their like. Any other bond to one counts as another species, and so as another step. Whether such a layer would form, or last at a process's temperature, isn't tested here. Each reactant and product is at its lowest found, in a cell of its own with the whole layer.", "the_layer_alone_in_rev-vdW-DF2": {"copies_by_their_bonds": {"C to 1 Ir (×3)": 3}}, "search": "The learned potential PET-MAD began 18 scans and 40 guesses with the bonds half made, tried tops in 64 further arrangements of the spectators, and refined the lowest. DFT tried 3 of its lowest paths, and a lower one may exist. Moves between sites, of the spectators too, are taken to be faster than the step.", "known_errors": ["Against 15 barriers of small molecules on Ru, Rh, Ir and NiAl, derived from measurements (three are those of functionals that match molecular beams, one of them RPBE), the mean absolute error was 0.41 eV (46% of the mean size) in rev-vdW-DF2, 0.50 (55%) in r²SCAN+rVV10, 0.35 (39%) in optB88-vdW and 0.16 (18%) in RPBE. On average rev-vdW-DF2 put the 7 from the gas 0.56 eV (77%) too low, the 5 splittings on the surface 0.29 eV (31%) too low and the 3 recombinations 0.28 eV (22%) too high. In rev-vdW-DF2, 29 differences between them of over 0.2 eV (0.87 on average) were 58% off, and 86% had the right sign. So rev-vdW-DF2 missed our pass mark (0.2 eV and 25%, with differences under 50% off and 85% right in sign). RPBE met it. Trends between faces are barely tested. No measured case had a halogen, a precursor or a large ligand, or was on Mo or a silicide.", "That check is of clean faces. Among spectators only two values were checked, water's binding among O on Ru and CO's barrier to burning among O on Rh (with 0.44 of a layer, against the measured 0.5), and the mean absolute error was 0.18 eV (20% of the mean size) in rev-vdW-DF2, 0.33 (37%) in r²SCAN+rVV10, 0.18 (21%) in optB88-vdW and 0.27 (30%) in RPBE. These are too few for a pass.", "A lower arrangement may exist. A fragment that is no step's reactant has seldom had such a start.", "Of 161 random states and tops on covered faces, a search twice as long from another seed found one lower by over 0.1 eV for 29 (18%), by 1.12 eV at most, and only a higher one for 25. It found one for 1 of the 2 that had none.", "In 14 random cases with no spin in the narrower cells, VASP's r²SCAN+rVV10 gave the saddles' heights over their two ends within 0.008 eV of this program's on average (1.0% of their mean size), and 0.04 eV at worst."], "outcome": "The top is a saddle that was converged on DFT's forces, with a negative curvature along its mode. DFT relaxations from its two sides gave the structures before and after it. Those could stop at 0.05 eV/Å, so either may be a shelf and no true minimum.", "top_above_the_reactants_eV": {"covered": {"rev-vdW-DF2": 0.54, "r²SCAN+rVV10": 0.55, "optB88-vdW": 0.56, "RPBE": 0.64, "range": "0.10 eV, 17% of their mean size (0.02 eV without RPBE)"}, "clean": {"rev-vdW-DF2": 0.71, "r²SCAN+rVV10": 0.75, "optB88-vdW": 0.75, "RPBE": 0.9}}, "top_above_the_free_molecule_eV": {"covered": {"rev-vdW-DF2": -0.05, "r²SCAN+rVV10": -0.17, "optB88-vdW": -0.04, "RPBE": 1.59, "range": "1.76 eV, 381% of their mean size (0.13 eV without RPBE)", "signs": "differ, but only by RPBE's"}, "clean": {"rev-vdW-DF2": -0.16, "r²SCAN+rVV10": -0.34, "optB88-vdW": -0.16, "RPBE": 0.93}}, "rise_of_the_top_from_the_clean_face_eV": {"rev-vdW-DF2": 0.1, "r²SCAN+rVV10": 0.17, "optB88-vdW": 0.12, "RPBE": 0.66, "range": "0.56 eV, 213% of their mean size (0.07 eV without RPBE)", "signs": "agree"}, "rates": {"about": "By transition-state theory, at kT/h over the highest in free energy of the top and the two sides, with no tunnelling, diffusion or count of equivalent paths. Where two fragments meet, a constant is per site, and is to be multiplied by both coverages. The adsorbate's atoms vibrate harmonically on a rigid slab, with imaginary modes and those under 50 cm⁻¹ raised to that, which understates the entropy of what is loosely bound. They leave out the layer's own vibrations and the entropy of its arrangements. The products apart have no energy here, so no rise to them is counted.", "°C": [200, 300, 400], "forward": {"rev-vdW-DF2_zero_point_change_to_the_top_eV": -0.2, "rev-vdW-DF2_prefactor_over_the_top_at_300_°C_per_s": "1.7e+12", "log10_rate_constant_per_s": {"rev-vdW-DF2": [8.6, 9.3, 9.8], "r²SCAN+rVV10": [8.5, 9.2, 9.7], "optB88-vdW": [8.4, 9.1, 9.6], "RPBE": [7.5, 8.4, 9.0], "range": [1.1, 0.9, 0.8], "range_without_RPBE": [0.2, 0.2, 0.2]}}, "from_the_gas": {"about": "Of an ideal gas that is trapped at every collision, and then either leaves or takes this step, on 15 sites a nm². It assumes a free way to where the path begins, which may be a ready hole in the layer, so the real chance may be orders of magnitude lower.", "collisions_per_site_and_s_at_10_Pa": [10000.0, 9500.0, 8700.0], "log10_chance_per_collision_if_the_way_in_is_free": {"rev-vdW-DF2": [-2.6, -2.8, -3.0], "r²SCAN+rVV10": [-1.3, -1.8, -2.1], "optB88-vdW": [-2.7, -2.9, -3.1], "RPBE": [-20.0, -17.3, -15.3], "range": [18.7, 15.5, 13.2], "range_without_RPBE": [1.4, 1.1, 1.0]}}}, "in_rev-vdW-DF2": {"apart": {"CH3CH(CH3)OH*": "O to 1 Ir", "H*": "H to 1 Ir"}, "along_the_path": {"before": {"eV_against_the_top_on_the_structures_mesh": -0.57, "parting_O11–H12_Å": 0.99, "bonded": "no bond to the slab"}, "top": {"eV_against_the_top_on_the_structures_mesh": 0.0, "parting_O11–H12_Å": 1.43, "bonded": "O to 1 Ir; H to 1 Ir"}, "after": {"eV_against_the_top_on_the_structures_mesh": -0.48, "parting_O11–H12_Å": 2.76, "bonded": "O to 1 Ir; H to 1 Ir"}}, "at_the_top": {"bonds_to_the_slab_Å": {"O11–Ir(s)": [2.15], "H12–Ir(s)": [1.75]}, "own_bonds_Å": {"C1–C5": 1.52, "C5–C7": 1.52, "C5–O11": 1.43}, "bader_charge_e": -0.23, "bader_charges_e": {"C1": 0.02, "C5": 0.49, "C7": 0.01, "O11": -0.93}, "work_function_eV": {"the_layer_alone": 4.14, "with_it": 4.24}, "wavenumbers_cm-1": "921i 65 82 99 173 215 228 231 291 390 451 536 754 822 890 905 918 1073 1105 1126 1149 1275 1290 1332 1350 1409 1417 1429 1443 2580 2860 2934 2959 2995 3004 3009", "to_the_nearest_spectators_Å": ["H2–H(l) 2.36", "H12–H(l) 2.49", "O11–C(l) 3.23"], "structure_Å": "C1 0.00 0.00 3.88; H2 -0.99 0.30 3.52; H3 0.40 0.81 4.50; H4 -0.11 -0.90 4.50; C5 0.93 -0.27 2.71; H6 0.48 -1.09 2.07; C7 2.32 -0.72 3.14; H8 2.81 0.07 3.74; H9 2.26 -1.64 3.74; H10 2.95 -0.92 2.25; O11 0.99 0.91 1.92; H12 -0.28 0.98 1.26; Ir(s) 1.52 0.82 -0.16; Ir(s) -1.21 0.83 -0.21; H(l) -2.40 -1.29 2.48; H(l) -1.54 2.84 2.32; C(l) 3.47 2.98 1.86"}}, "notes": ["In RPBE the reactant lies above the free molecule at this structure, so barriers and rates from that state mean little there."], "doubts": ["The barrier to getting through the layer from the gas has no estimate here, and may be what limits this step."], "run_times": ["a search for a fragment's layers with the learned potential PET-MAD (152 atoms): 3,305 s on 16 vCPUs (AMD EPYC).", "anneals by molecular dynamics, and relaxations with a learned potential, and not DFT (120 atoms): 92 s on one shared H100.", "relaxations with a learned potential, and not DFT (120 atoms): 2 s on one shared H100.", "rev-vdW-DF2 relaxation of a slab in our DFT code, 4 runs (120 atoms): 122 to 184 s each on 16 vCPUs (AMD EPYC).", "rev-vdW-DF2 single point on a slab in our DFT code, with a search for lower electronic states, 3 runs (120 to 132 atoms): 51 to 565 s each on 16 vCPUs (AMD EPYC).", "a search for a fragment's poses with the learned potential PET-MAD (108 atoms): 868 s on 16 vCPUs (AMD EPYC).", "a search for a step's saddles with the learned potential PET-MAD, 2 runs (108 to 132 atoms): 791 to 1,198 s each on 16 vCPUs (AMD EPYC, Intel Xeon).", "a search for a fragment's poses among spectators with the learned potential PET-MAD (132 atoms): 467 s on 16 vCPUs (Intel Xeon).", "rev-vdW-DF2 search for a saddle and its ends in our DFT code, with the learned potential PET-MAD choosing the steps (132 atoms): 2,531 s on 16 vCPUs (Intel Xeon).", "r²SCAN+rVV10 single point on a slab in our DFT code, with a search for lower electronic states, 2 runs (120 to 132 atoms): 239 to 516 s each on 16 vCPUs (AMD EPYC, Intel Xeon).", "optB88-vdW single point on a slab in our DFT code, with a search for lower electronic states, 2 runs (120 to 132 atoms): 78 to 108 s each on 16 vCPUs (AMD EPYC).", "RPBE single point on a slab in our DFT code, with a search for lower electronic states, 2 runs (120 to 132 atoms): 60 to 134 s each on 16 vCPUs (AMD EPYC, Intel Xeon).", "rev-vdW-DF2 force constants of an adsorbate by finite differences in our DFT code, 2 runs (132 atoms): 1,177 to 1,933 s each on 16 vCPUs (AMD EPYC, Intel Xeon)."]}